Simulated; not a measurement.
{"subject": "Diffusion of one Bi adatom at a close-packed step of fcc Co(100)", "series": ["Adatoms at a close-packed step of fcc Co(100), in which the adatom changes", "Bi adatoms at a close-packed step of metals' fcc (100) faces, in which the substrate's metal changes"], "substrate": "The cell has Co₈₀ and one adatom, in 10.06 × 11.52 Å at 84°, and is 23.1 Å high. It was cut from the fcc crystal (a = 3.557 Å in RPBE), with close-packed rows along x, and its lowest 40 atoms are held. The slab is the vicinal (9 1 1) face, whose straight steps have no kinks and lie only four or five rows apart. In RPBE the slab's moments of over 0.3 μB are all parallel. The clean slab was relaxed in each semilocal method, also from one random shake, which found nothing lower by over 0.02 eV. No other reconstruction was tried, whatever the real face does.", "method": {"RPBE": "Plane-wave PAW in the DFT code, with a cutoff of 420 eV (the middle of a smooth one), 3 × 3 k-points centred on Γ, Gaussian smearing of 0.15 eV extrapolated to zero, and a dipole correction. Spin is collinear, with a free moment. Each site and saddle is converged to 0.03 eV/Å on DFT's own forces, and each saddle's DFT curvature along its path is negative or nearly zero, unless a doubt says otherwise. Forces had an SCF tolerance of 1e-6 eV an atom, which is looser than the default. Each energy had the default, and the program's search for lower electronic states. In a magnetic slab that search keeps the order of the slab's moments.", "r²SCAN+rVV10": "Converged in the same way at its own lattice constant (-1.5%), with a cutoff of 510 eV. Its points began at RPBE's, and it had no search of its own for other sites or paths.", "search": "The learned potential PET-OMat-S v1.0.0 and then PET-MAD-S v1.6.0, corrected to this case's 79 RPBE points, proposed the structures. From 18 unlike places it found 4 sites and traced 6 paths between sites, and 1 exchange with one surface atom, of which DFT followed the lowest if it came within about 0.6 eV of the hops. Every energy here is DFT's, but which sites a saddle joins, and the stability of each point in other directions, rest on that corrected potential.", "left_out": "The energies have no zero-point or thermal part, and no spin–orbit coupling. The cell is neutral, and the surface has no defects but those named."}, "known_errors": ["Against 5 measured barriers along steps, r²SCAN+rVV10's median error is 35% (0.27 eV), and against 10 measured Ehrlich–Schwoebel barriers it is 0.15 eV (120% of their mean size), with 0.68 eV the worst. PBEsol's are 39% and 136%, and RPBE's 30% and 98%. Always guessing the median measured value would err by 18% and 0.05 eV (44%), so both miss our marks. It was noticed afterwards that one measured descent probably counts from a trap at the step's brink. Counted so, r²SCAN+rVV10's median error falls to 0.10 eV (85%), which still misses. Real steps have kinks, at which descent can be easier. On flat faces, mostly of metals, r²SCAN+rVV10's barriers have a median error of 26% against 87 measurements, which misses our mark of 20%.", "Against 26 measured adsorption energies of metal atoms, nearly all on metals, r²SCAN+rVV10's median error is 26% (0.53 eV; always guessing the measured median gives 15%), and it binds too strongly in 21. That misses our mark of 10%.", "A harder search from other starts, begun on another potential, was made for 7 random cases of this sort (1 slower one had not ended, and may do worse). It changed none of 27 barriers by over 0.03 eV, and 1 more had a value in only one of the searches. Rearranged structures are only met by chance, and it met one over 0.1 eV below the usual search's lowest in none of those cases.", "In 4 random cases at steps, one more layer with a finer k-mesh and more vacuum changed barriers by a mean of 0.02 eV (4% of their mean size) and at most 0.05 eV, and adsorption energies by a mean of 0.01 eV (1% or less of their mean size) and at most 0.01 eV. It changed one case's Ehrlich–Schwoebel barriers by more, from +0.09 to -0.06 eV by a hop, and from -0.07 to -0.16 by exchange. Wider terraces weren't tried. "], "meanings": "An adsorption energy is from the clean slab and the free atom, and is negative where the atom binds. The terrace's hop runs along the step, between the first and second rows behind the edge's own. A barrier for descending counts from the lowest site at the brink, or from the terrace's if the brink has none. An Ehrlich–Schwoebel barrier is the descent's saddle less that of the terrace's hop. In an exchange the adatom takes the place of an atom of the edge, and pushes it out to the step's foot. Exchange on the terrace and along the foot isn't covered, though on some (100) faces it is the terrace's easier move.", "doubts": ["Some of these results are doubtful; see the notes after them."], "energies_eV": {"barrier for hopping on the terrace": {"RPBE": 0.459, "r²SCAN+rVV10": 0.519}, "barrier for hopping along the step's foot": {"RPBE": 0.239, "r²SCAN+rVV10": 0.212}, "barrier for descending by a hop": {"RPBE": 0.786, "r²SCAN+rVV10": 0.692}, "Ehrlich–Schwoebel barrier, by a hop": {"RPBE": 0.33, "r²SCAN+rVV10": 0.217}, "barrier for descending by exchange": {"RPBE": 0.919, "r²SCAN+rVV10": 0.793}, "Ehrlich–Schwoebel barrier, by exchange": {"RPBE": 0.463, "r²SCAN+rVV10": 0.318}, "energy at the step's foot, from the terrace": {"RPBE": -0.262, "r²SCAN+rVV10": -0.527}, "adsorption energy at the step's foot": {"RPBE": -3.579, "r²SCAN+rVV10": -4.199}}, "rates_per_second": {"about": "At 25, 100, 250 and 400 °C, for crossing one copy of that saddle from the site that its barrier counts from, by transition-state theory with no tunnelling or recrossing. Every method takes RPBE's prefactors, which treat the adatom alone, on a held slab, as a quantum harmonic oscillator. The prefactors haven't been checked against measurements, and an error of 0.1 eV in a barrier changes a rate 49-fold at 25 °C and 5.6-fold at 400 °C.", "hopping on the terrace": {"prefactor": "1.4e12, 1.4e12, 1.4e12, 1.4e12 (from vibrations of 1.6, 1.6 and 3.2 THz at the site, and 1.7 and 3.5 THz across the saddle)", "RPBE": "2.5e4, 8.9e5, 5.3e7, 5.2e8", "r²SCAN+rVV10": "2.4e3, 1.4e5, 1.4e7, 1.8e8"}, "hopping along the step's foot": {"prefactor": "1.3e12, 1.3e12, 1.3e12, 1.3e12 (from vibrations of 1.3, 2.0 and 2.9 THz at the site, and 1.9 and 3.0 THz across the saddle)", "RPBE": "1.2e8, 7.8e8, 6.6e9, 2.1e10", "r²SCAN+rVV10": "3.4e8, 1.8e9, 1.2e10, 3.4e10"}, "descending by a hop": {"prefactor": "1.5e12, 1.5e12, 1.5e12, 1.5e12 (from vibrations of 1.6, 1.6 and 3.2 THz at the site, and 1.6 and 3.5 THz across the saddle)", "RPBE": "7.5e-2, 3.5e1, 3.9e4, 1.9e6", "r²SCAN+rVV10": "2.9e0, 6.5e2, 3.1e5, 9.6e6"}, "descending by exchange": {"prefactor": "1.4e12, 1.4e12, 1.4e12, 1.4e12 (assumed to be that for hopping on the terrace, so these rates may be tenfold off or more)", "RPBE": "4.1e-4, 5.5e-1, 2.0e3, 1.9e5", "r²SCAN+rVV10": "5.6e-2, 2.8e1, 3.2e4, 1.6e6"}}, "sites_and_saddles_in_RPBE": {"terrace site": {"nearest_neighbours_A": "4 Co at 2.71", "distance_beyond_the_edge's_row_A": -3.72, "height_over_the_edge's_row_A": 2.09, "most_displaced_atom_of_the_slab": "Co, by 0.05 Å", "adatom's_Bader_charge_e": 0.04, "adatom's_Hirshfeld_moment_muB_along_the_top_layer's": -0.16, "change_in_the_work_function_eV": -0.06, "atoms_around_the_adatom_A": "Bi 0.00 0.00 0.00; Co 1.27 -0.96 -2.19; Co -1.28 -0.96 -2.19; Co 1.28 1.57 -1.80; Co -1.28 1.58 -1.80; Co 0.00 0.57 -3.73"}, "saddle on the terrace": {"energy_over_the_terrace_site_eV": 0.459, "nearest_neighbours_A": "1 Co at 2.55, 1 Co at 2.56", "distance_beyond_the_edge's_row_A": -3.73, "height_over_the_edge's_row_A": 2.2, "most_displaced_atom_of_the_slab": "Co, by 0.07 Å", "adatom's_Bader_charge_e": 0.08, "adatom's_Hirshfeld_moment_muB_along_the_top_layer's": -0.13, "change_in_the_work_function_eV": -0.1, "adatom's_rough_share_of_the_motion_along_the_path": 0.96, "atoms_around_the_adatom_A": "Bi 0.00 0.00 0.00; Co 0.00 -0.94 -2.37; Co 0.00 1.63 -1.98; Co -2.49 -0.91 -2.28; Co 2.49 -0.91 -2.29; Co -2.49 1.58 -1.91; Co 2.50 1.57 -1.91; Co -1.27 0.60 -3.84; Co 1.27 0.60 -3.85"}, "site at the brink": {"energy_over_the_terrace_site_eV": 0.002, "nearest_neighbours_A": "2 Co at 2.71, 2 Co at 2.72", "distance_beyond_the_edge's_row_A": -1.19, "height_over_the_edge's_row_A": 2.07, "most_displaced_atom_of_the_slab": "Co, by 0.04 Å", "adatom's_Bader_charge_e": 0.02, "adatom's_Hirshfeld_moment_muB_along_the_top_layer's": -0.17, "change_in_the_work_function_eV": -0.01, "atoms_around_the_adatom_A": "Bi 0.00 0.00 0.00; Co 1.28 1.51 -1.86; Co -1.28 1.51 -1.85; Co 1.29 -0.98 -2.19; Co -1.29 -0.98 -2.19; Co 0.00 0.55 -3.70"}, "saddle of the descent by a hop": {"energy_over_the_terrace_site_eV": 0.788, "nearest_neighbours_A": "2 Co at 2.54", "distance_beyond_the_edge's_row_A": 0.96, "height_over_the_edge's_row_A": 1.97, "most_displaced_atom_of_the_slab": "Co, by 0.05 Å", "adatom's_Bader_charge_e": 0.07, "adatom's_Hirshfeld_moment_muB_along_the_top_layer's": -0.21, "change_in_the_work_function_eV": -0.05, "adatom's_rough_share_of_the_motion_along_the_path": 0.98, "atoms_around_the_adatom_A": "Bi 0.00 0.00 0.00; Co 1.28 -0.65 -2.10; Co -1.28 -0.64 -2.10; Co 0.00 0.95 -3.48; Co -1.27 -3.07 -2.44; Co 1.26 -3.08 -2.44"}, "saddle of the descent by exchange": {"energy_over_the_terrace_site_eV": 0.922, "nearest_neighbours_A": "1 Co at 2.64, 1 Co at 2.67, 1 Co at 2.76, 1 Co at 3.00", "distance_beyond_the_edge's_row_A": -0.75, "height_over_the_edge's_row_A": 1.78, "most_displaced_atom_of_the_slab": "Co, by 1.28 Å, with its neighbours 2 Co at 2.28, 1 Co at 2.66, 1 Bi at 2.67 Å", "adatom's_Bader_charge_e": -0.02, "adatom's_Hirshfeld_moment_muB_along_the_top_layer's": -0.1, "change_in_the_work_function_eV": -0.05, "adatom's_rough_share_of_the_motion_along_the_path": 0.37, "atoms_around_the_adatom_A": "Bi 0.00 0.00 0.00; Co -0.67 -1.58 -2.00; Co -0.57 2.25 -1.32; Co 1.93 1.10 -1.64; Co 1.85 -1.36 -1.92; Co -2.91 1.02 -1.62; Co 0.65 0.08 -3.46; Co -1.83 0.05 -3.49; Co -3.13 -1.43 -1.98; Co 0.74 2.57 -3.16"}, "site at the step's foot": {"energy_over_the_terrace_site_eV": -0.262, "nearest_neighbours_A": "1 Co at 2.75, 1 Co at 2.76, 1 Co at 2.77, 1 Co at 2.80, 1 Co at 2.82", "distance_beyond_the_edge's_row_A": 2.67, "height_over_the_edge's_row_A": 0.45, "most_displaced_atom_of_the_slab": "Co, by 0.05 Å", "adatom's_Bader_charge_e": 0.08, "adatom's_Hirshfeld_moment_muB_along_the_top_layer's": -0.1, "change_in_the_work_function_eV": -0.09, "atoms_around_the_adatom_A": "Bi 0.00 0.00 0.00; Co 0.02 -2.61 -0.84; Co -1.24 1.49 -1.96; Co 1.29 1.47 -1.96; Co -1.27 -1.02 -2.28; Co 1.31 -1.02 -2.28; Co -2.50 -2.56 -0.84; Co 2.54 -2.57 -0.84; Co 0.02 0.50 -3.87"}, "saddle along the step's foot": {"energy_over_the_terrace_site_eV": -0.024, "nearest_neighbours_A": "1 Co at 2.67, 1 Co at 2.69, 2 Co at 2.82", "distance_beyond_the_edge's_row_A": 2.47, "height_over_the_edge's_row_A": 0.61, "most_displaced_atom_of_the_slab": "Co, by 0.13 Å", "adatom's_Bader_charge_e": 0.08, "adatom's_Hirshfeld_moment_muB_along_the_top_layer's": -0.08, "change_in_the_work_function_eV": -0.07, "adatom's_rough_share_of_the_motion_along_the_path": 0.94, "atoms_around_the_adatom_A": "Bi 0.00 0.00 0.00; Co 0.00 -0.83 -2.54; Co -0.01 1.69 -2.09; Co 1.26 -2.33 -0.97; Co -1.27 -2.33 -0.97; Co 2.51 -0.79 -2.40; Co -2.52 -0.79 -2.40; Co 2.50 1.68 -2.09; Co -2.51 1.68 -2.09"}}, "clean_surface": {"work_function_eV": {"RPBE": 4.29, "r²SCAN+rVV10": 4.43}, "largest_Hirshfeld_moment_of_an_atom_muB": {"RPBE": 1.94, "r²SCAN+rVV10": 1.98}}, "free_atom": {"moment_muB": {"RPBE": 3.0, "r²SCAN+rVV10": 3.0}}, "notes_on_the_results": {"doubts": ["For the saddle along the step's foot, the program warned in RPBE that it couldn't confirm the electronic state as the lowest."]}, "run_times": ["r²SCAN+rVV10 relaxation of a bulk metal in the DFT code (1 atoms): 13 s on 8 vCPUs (AMD EPYC).", "r²SCAN+rVV10 relaxation of a clean slab (80 atoms): 1,008 s on 16 vCPUs (AMD EPYC).", "RPBE relaxation of a bulk metal in the DFT code (1 atoms): 6 s on 8 vCPUs (AMD EPYC).", "RPBE relaxation of a clean slab, 2 runs (80 atoms): 89 to 420 s each on 16 vCPUs (AMD EPYC, Intel Xeon).", "search for sites and paths on the learned potential PET-OMat-S v1.0.0 (81 atoms): 354 s on 8 vCPUs (Intel Xeon).", "RPBE single points that steer the search in the DFT code, 13 runs (81 atoms): 10 to 26 s each on one H100.", "search for sites and paths on the learned potential PET-OMat-S v1.0.0, corrected to the DFT points so far, 2 runs (81 atoms): 286 to 528 s each on 8 vCPUs (AMD EPYC, Intel Xeon).", "RPBE points that settle a minimum, and its search for lower states, in the DFT code, 3 runs (81 atoms): 31 to 187 s each on one H100.", "RPBE points that settle a saddle, and its search for lower states, in the DFT code, 6 runs (81 atoms): 40 to 143 s each on one H100.", "search for sites and paths on the learned potential PET-MAD-S v1.6.0, corrected to the DFT points so far (81 atoms): 250 s on 16 vCPUs (Intel Xeon).", "search for sites and paths on the learned potential PET-MAD-S v1.6.0, corrected to the DFT points so far (81 atoms): 257 s on 8 vCPUs (AMD EPYC).", "RPBE single point of a clean slab, with the search for lower states, in the DFT code (80 atoms): 527 s on 16 vCPUs (Intel Xeon).", "RPBE states of a free atom in the DFT code (1 atoms): 14 s on 8 vCPUs (AMD EPYC).", "RPBE single points for the adatom's vibrations in the DFT code, 6 runs (81 atoms): 27 to 44 s each on one H100.", "r²SCAN+rVV10 single point of a clean slab, with the search for lower states, in the DFT code (80 atoms): 1,203 s on 16 vCPUs (AMD EPYC 9755).", "r²SCAN+rVV10 states of a free atom in the DFT code (1 atoms): 66 s on 8 vCPUs (AMD EPYC).", "r²SCAN+rVV10 points that settle a minimum, and its search for lower states, in the DFT code, 3 runs (81 atoms): 49 to 96 s each on one H100.", "r²SCAN+rVV10 points that settle a saddle, and its search for lower states, in the DFT code, 4 runs (81 atoms): 58 to 93 s each on one H100."]}